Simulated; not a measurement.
{"formula": "FeTaTe2", "space_group": "P2_1/c", "property": "relaxed structure and formation energy", "method": {"name": "r²SCAN+rVV10", "program": "dft", "known_error": "On layered crystals in our tests, it missed measured formation enthalpies by 0.08 eV per atom and volumes by 1.9% on average. Its competing phases and elements may have used any of our builds. Put on one zero, their energies agreed within 0.13 meV per atom in nine of ten, but about one magnetic run in fifty ended in another state."}, "notes": ["A learned potential took the relaxation's first steps, and DFT finished it. No distortion of lower symmetry was looked for, except any that an order of spins or orbitals brings, so the crystal may be unstable against one.", "The values with spin–orbit coupling rest on a further run, with no atom moved and the spins started along c. All the others leave it out.", "The hull is built from a list of measured and predicted phases of these elements, in the same method. Most of those were relaxed by a learned potential and then loosely by DFT, which in a few left the potential's cell as it was.", "In our tests the cohesive energies of 22 transition metals missed by 0.4 eV per atom on average, and a compound carries its elements' errors in proportion.", "The states at the Fermi level are averaged over about 0.1 eV.", "A label such as Te1 counts that element's sites, in the structure's order.", "The formation energy is relative to ferromagnetic bcc Fe, bcc Ta and trigonal Te.", "r²SCAN+rVV10 can give a metal moments that are too large, or that the real one lacks, and can choose the wrong order.", "r²SCAN puts the magnetic metals Cr, Fe and Co too low in energy beside many of their compounds, so this crystal's energy above the hull may be too high."], "caution": "Some of these results are doubtful; see the notes after them.", "values": {"formation_energy_eV_per_atom": -0.273, "energy_above_hull_meV_per_atom": 48, "cohesive_energy_eV_per_atom": 4.84, "band_gap_eV": 0.0, "states_at_fermi_level_per_eV_per_atom": 0.21, "unenhanced_sommerfeld_coefficient_mJ_per_K2_per_mol_of_atoms": 0.51, "density_g_per_cm3": 8.68, "volume_Å3_per_atom": 23.54, "magnetic_order": "ferromagnetic", "kind_of_order_is_decided_in_this_method": false, "net_moment_μB_per_formula_unit": 2.0, "formation_energy_with_spin_orbit_eV_per_atom": -0.268, "band_gap_with_spin_orbit_eV": 0.0, "states_at_fermi_level_with_spin_orbit_per_eV_per_atom": 0.22, "dimensions_of_bonding": 2, "is_polar": false, "nearest_neighbours_Å": {"Fe–Fe": 2.36, "Fe–Te": 2.59, "Fe–Ta": 2.67}, "neighbours": {"Fe": "1 Fe at 2.36 Å, 4 Te at 2.59 to 2.67 Å and 4 Ta at 2.67 to 2.98 Å", "Ta": "4 Fe at 2.67 to 2.98 Å, 5 Te at 2.81 to 3.01 Å and 3 Ta (1 at 3.04 and 2 at 3.33 Å) [1 more Te at 3.85 Å]", "Te1": "2 Fe at 2.62 and 2.67 Å and 3 Ta (2 at 2.81 and 1 at 3.01 Å)", "Te2": "2 Fe at 2.59 and 2.63 Å and 2 Ta at 2.83 and 2.85 Å"}, "lowest_mixture_of_other_formulas": [{"formula": "TaTe2", "space_group": "C2/m", "share_of_atoms": 0.75, "formation_energy_eV_per_atom": -0.428, "structure_is_from": "the Materials Project"}, {"formula": "Fe", "share_of_atoms": 0.25}], "energy_above_that_mixture_meV_per_atom": 48}, "structure": {"cell": {"a": 8.267, "b": 6.319, "c": 8.023, "beta": 116.02}, "sites": [["Fe", "4e", 0.1021, 0.1421, 0.059], ["Ta", "4e", 0.0208, 0.528, 0.8225], ["Te", "4e", 0.232, 0.75, 0.6495], ["Te", "4e", 0.3072, 0.24, 0.9016]], "relaxed_in": "r²SCAN+rVV10", "before_relaxation": {"source": "a calculated one from the Alexandria database", "space_group": "P2_1/c", "cell": {"a": 8.63, "b": 6.288, "c": 7.949, "beta": 115.12}, "sites": [["Fe", "4e", 0.0954, 0.1479, 0.0541], ["Ta", "4e", 0.0193, 0.5253, 0.8178], ["Te", "4e", 0.224, 0.7446, 0.6482], ["Te", "4e", 0.2972, 0.2432, 0.8991]]}}, "notes_on_the_results": {"notes": ["Through its 4 Te, Fe shares edges with 1 Fe and 4 Ta, and corners with 2 Fe (Fe–Te–Fe 108°) and 2 Ta. Through its 5 Te, Ta shares edges with 4 Fe and 3 Ta, and corners with 2 Fe and 2 Ta (Ta–Te–Ta 115°).", "The strongest bonds, judged by their lengths, form layers, and the shortest contact between those is Te–Te at 3.93 Å.", "Another structure of this formula, one built by analogy with a form of FeNbTe₂, in space group Pmna, lies 19 meV per atom above the crystal.", "The magnetic order is undecided, since the lowest states are too close to rank with confidence.", "It has no gap, as the valence and conduction bands overlap, by at least 0.36 eV.", "With spin–orbit coupling it has no gap, as the valence and conduction bands, of both spins together, overlap by at least 0.25 eV. Without it there is none, as they overlap by at least 0.36 eV. The two overlaps come from different k-points, so a change in them needn't all be the coupling's."]}, "run_times": {"relaxation_and_ground_state": ["The learned potential PET-OMat, first guess at the structure, which DFT may not use (16 atoms): 9 s on 4 vCPUs (Intel Xeon).", "r²SCAN+rVV10 single point (16 atoms, 24 k-points, spin-polarised): 29 s on 4 vCPUs (AMD EPYC).", "r²SCAN+rVV10 single point, 23 runs (light settings): from 10 s (16 atoms, 90 k-points) to 2.3 min (64 atoms, 24 k-points, spin-polarised) on 16 vCPUs (AMD EPYC), summing to 12 min.", "r²SCAN+rVV10 relaxation, 9 runs (spin-polarised): from 47 s (16 atoms, 240 k-points, 2 steps) to 2.1 min (32 atoms, 60 k-points, 8 steps) on 16 vCPUs (AMD EPYC), summing to 11 min.", "r²SCAN+rVV10 single point, 2 runs (16 atoms, spin-polarised, light settings): 42 s (90 k-points) and 46 s (100 k-points) on 16 vCPUs (AMD EPYC).", "r²SCAN+rVV10 single point with band energies, 3 runs (16 atoms, 240 k-points, spin-polarised): from 44 s (bands at 25 k-points) to 75 s (bands at 191 k-points) on 16 vCPUs (AMD EPYC), summing to 3.0 min.", "r²SCAN+rVV10 single point with density of states (16 atoms, 75 k-points, 600-point k-mesh for the density of states, spin-polarised): 68 s on 16 vCPUs (AMD EPYC).", "r²SCAN+rVV10+SOC single point with density of states (16 atoms, 75 k-points, 600-point k-mesh for the density of states): 2.2 min on 16 vCPUs (AMD EPYC).", "r²SCAN+rVV10+SOC single point with band energies (16 atoms, 75 k-points, bands at 21 k-points): 41 s on 16 vCPUs (AMD EPYC).", "Together these used 8.4 vCPU-hours."]}}